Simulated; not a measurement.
{"series": "A surface atom hands back one end group and leaves with two (the surface: Ge(111), with one H on each top Ge atom; the site: 1; the atom's bonds to the solid: 1; the added atom: Ge; the group that moves: F)", "what_changes": "the atom's end groups", "about": "These values are gathered from the members' own records, and the series may have further members that aren't given here. A pair of members is compared in the methods that have both. The methods disagree on it if two put it in opposite orders, each by more than any stated margin, and it's otherwise too close to tell if one is within that margin. Signs are counted likewise. A percentage is null where the mean size is within the margin. Agreement between methods doesn't show that they're right.", "quantities": [{"quantity": "the largest rise on the whole way from the reactants to the products, any desorption included, in eV", "methods_and_checks": ["Plane-wave PAW DFT on slabs in VASP 6.6.1, with no zero-point terms. A learned potential proposed the structures, r²SCAN+rVV10 converged them, and any other method is a single point on those. Against seven measured activation energies of eliminations from silanes, halodisilanes and germanes in the gas, r²SCAN+rVV10 with zero-point terms was off by 0.18 eV on average (8%), and missed our mark on the changes between like reactions (0.28 eV off, or about 100% of their mean size). On those molecules ωB97M-V (7%) and CCSD(T) (5%) met our marks. Taking SiF₂, SiCl₂, GeCl₂ or GeBr₂ out of a whole dimer on a perfect (100) terrace needed about twice the energy that their measured desorption temperatures imply (2.1 eV or 93% more, for an assumed prefactor of 10¹⁴ per second), which missed our mark, so a real face probably loses them by another route. These checks, and any counts of repeated searches, are from calculations in our DFT code, another code. The quickest 26 of 28 steps that were searched afresh in both codes had the same sort of outcome, though in one a search found only a part of the path. Their r²SCAN+rVV10 barriers and other energies differed by a mean 0.018 eV (under 2%), and by at most 0.05 eV but for two reaction energies (0.13 and 0.28 eV), whose searches probably found different products. The other 2 weren't compared. RPBE has no dispersion term, so can put a state that dispersion binds, as it does a large adsorbed molecule, far too high. The methods' agreement is therefore also counted without it. A value “on a cluster” is a hybrid's on the slab, corrected to the named method on a cluster that is cut from it, and so isn't independent of that hybrid's."], "members": [{"member": "F₃", "r²SCAN+rVV10": 1.21, "HSE06-D3(BJ)": 1.28, "rev-vdW-DF2": 0.88, "RPBE": 1.0, "ωB97M-V on a cluster": 1.15}, {"member": "HF₂", "r²SCAN+rVV10": 2.01, "CCSD(T) on a cluster": 1.97, "HSE06-D3(BJ)": 2.06, "rev-vdW-DF2": 1.71, "RPBE": 1.33, "ωB97M-V on a cluster": 1.83}, {"member": "H₂F", "r²SCAN+rVV10": 2.4, "CCSD(T) on a cluster": 2.35, "HSE06-D3(BJ)": 2.47, "rev-vdW-DF2": 2.17, "RPBE": 1.74, "ωB97M-V on a cluster": 2.23}], "agreement": {"margin": 0.03, "all methods but RPBE and ωB97M-V on a cluster and CCSD(T) on a cluster": {"on_each_member's_sign": {"agree": 3, "disagree": 0}, "on_each_pair's_order": {"agree": 3, "disagree": 0}}, "all methods": {"on_each_member's_sign": {"agree": 3, "disagree": 0}, "on_each_pair's_order": {"agree": 3, "disagree": 0}}, "HSE06-D3(BJ) against r²SCAN+rVV10": {"on_each_member's_sign": {"agree": 3, "disagree": 0}, "on_each_pair's_order": {"agree": 3, "disagree": 0}, "mean_difference": 0.0633, "mean_absolute_difference_as_percent_of_the_mean_size": 3.4, "mean_absolute_difference_in_changes_between_members_as_percent_of_their_mean_size": 1.7}, "rev-vdW-DF2 against r²SCAN+rVV10": {"on_each_member's_sign": {"agree": 3, "disagree": 0}, "on_each_pair's_order": {"agree": 3, "disagree": 0}, "mean_difference": -0.287, "mean_absolute_difference_as_percent_of_the_mean_size": 15.3, "mean_absolute_difference_in_changes_between_members_as_percent_of_their_mean_size": 8.4}, "RPBE against r²SCAN+rVV10": {"on_each_member's_sign": {"agree": 3, "disagree": 0}, "on_each_pair's_order": {"agree": 3, "disagree": 0}, "mean_difference": -0.517, "mean_absolute_difference_as_percent_of_the_mean_size": 27.6, "mean_absolute_difference_in_changes_between_members_as_percent_of_their_mean_size": 39.5}, "ωB97M-V on a cluster against r²SCAN+rVV10": {"on_each_member's_sign": {"agree": 3, "disagree": 0}, "on_each_pair's_order": {"agree": 3, "disagree": 0}, "mean_difference": -0.137, "mean_absolute_difference_as_percent_of_the_mean_size": 7.3, "mean_absolute_difference_in_changes_between_members_as_percent_of_their_mean_size": 10.1}, "CCSD(T) on a cluster against r²SCAN+rVV10": {"on_each_member's_sign": {"agree": 2, "disagree": 0}, "on_each_pair's_order": {"agree": 1, "disagree": 0}, "mean_difference": -0.045, "mean_absolute_difference_as_percent_of_the_mean_size": 2.0, "mean_absolute_difference_in_changes_between_members_as_percent_of_their_mean_size": 2.6}}}, {"quantity": "the reaction energy, in eV", "methods_and_checks": ["Plane-wave PAW DFT on slabs in VASP 6.6.1, with no zero-point terms. A learned potential proposed the structures, r²SCAN+rVV10 converged them, and any other method is a single point on those. Against seven measured activation energies of eliminations from silanes, halodisilanes and germanes in the gas, r²SCAN+rVV10 with zero-point terms was off by 0.18 eV on average (8%), and missed our mark on the changes between like reactions (0.28 eV off, or about 100% of their mean size). On those molecules ωB97M-V (7%) and CCSD(T) (5%) met our marks. Taking SiF₂, SiCl₂, GeCl₂ or GeBr₂ out of a whole dimer on a perfect (100) terrace needed about twice the energy that their measured desorption temperatures imply (2.1 eV or 93% more, for an assumed prefactor of 10¹⁴ per second), which missed our mark, so a real face probably loses them by another route. These checks, and any counts of repeated searches, are from calculations in our DFT code, another code. The quickest 26 of 28 steps that were searched afresh in both codes had the same sort of outcome, though in one a search found only a part of the path. Their r²SCAN+rVV10 barriers and other energies differed by a mean 0.018 eV (under 2%), and by at most 0.05 eV but for two reaction energies (0.13 and 0.28 eV), whose searches probably found different products. The other 2 weren't compared. RPBE has no dispersion term, so can put a state that dispersion binds, as it does a large adsorbed molecule, far too high. The methods' agreement is therefore also counted without it. A value “on a cluster” is a hybrid's on the slab, corrected to the named method on a cluster that is cut from it, and so isn't independent of that hybrid's."], "members": [{"member": "F₃", "r²SCAN+rVV10": 1.21, "HSE06-D3(BJ)": 1.28, "rev-vdW-DF2": 0.87, "RPBE": 0.46, "ωB97M-V on a cluster": 1.04}, {"member": "HF₂", "r²SCAN+rVV10": 2.01, "CCSD(T) on a cluster": 1.97, "HSE06-D3(BJ)": 2.06, "rev-vdW-DF2": 1.71, "RPBE": 1.27, "ωB97M-V on a cluster": 1.83}, {"member": "H₂F", "r²SCAN+rVV10": 2.4, "CCSD(T) on a cluster": 2.35, "HSE06-D3(BJ)": 2.47, "rev-vdW-DF2": 2.17, "RPBE": 1.74, "ωB97M-V on a cluster": 2.23}], "agreement": {"margin": 0.03, "all methods but RPBE and ωB97M-V on a cluster and CCSD(T) on a cluster": {"on_each_member's_sign": {"agree": 3, "disagree": 0}, "on_each_pair's_order": {"agree": 3, "disagree": 0}}, "all methods": {"on_each_member's_sign": {"agree": 3, "disagree": 0}, "on_each_pair's_order": {"agree": 3, "disagree": 0}}, "HSE06-D3(BJ) against r²SCAN+rVV10": {"on_each_member's_sign": {"agree": 3, "disagree": 0}, "on_each_pair's_order": {"agree": 3, "disagree": 0}, "mean_difference": 0.0633, "mean_absolute_difference_as_percent_of_the_mean_size": 3.4, "mean_absolute_difference_in_changes_between_members_as_percent_of_their_mean_size": 1.7}, "rev-vdW-DF2 against r²SCAN+rVV10": {"on_each_member's_sign": {"agree": 3, "disagree": 0}, "on_each_pair's_order": {"agree": 3, "disagree": 0}, "mean_difference": -0.29, "mean_absolute_difference_as_percent_of_the_mean_size": 15.5, "mean_absolute_difference_in_changes_between_members_as_percent_of_their_mean_size": 9.2}, "RPBE against r²SCAN+rVV10": {"on_each_member's_sign": {"agree": 3, "disagree": 0}, "on_each_pair's_order": {"agree": 3, "disagree": 0}, "mean_difference": -0.717, "mean_absolute_difference_as_percent_of_the_mean_size": 38.3, "mean_absolute_difference_in_changes_between_members_as_percent_of_their_mean_size": 7.6}, "ωB97M-V on a cluster against r²SCAN+rVV10": {"on_each_member's_sign": {"agree": 3, "disagree": 0}, "on_each_pair's_order": {"agree": 3, "disagree": 0}, "mean_difference": -0.173, "mean_absolute_difference_as_percent_of_the_mean_size": 9.3, "mean_absolute_difference_in_changes_between_members_as_percent_of_their_mean_size": 0.8}, "CCSD(T) on a cluster against r²SCAN+rVV10": {"on_each_member's_sign": {"agree": 2, "disagree": 0}, "on_each_pair's_order": {"agree": 1, "disagree": 0}, "mean_difference": -0.045, "mean_absolute_difference_as_percent_of_the_mean_size": 2.0, "mean_absolute_difference_in_changes_between_members_as_percent_of_their_mean_size": 2.6}}}]}